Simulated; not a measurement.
{"formula": "Tl2UO2S2", "space_group": "C2/m", "property": "effective masses", "method": {"name": "r²SCAN+rVV10 without spin–orbit coupling or phonons, as the bare bands' conductivity masses, averaged over each edge's carriers at 300 K", "program": "The DFT code and BoltzTraP2 26.3.1"}, "notes": ["The layers lie in the ab plane.", "A carrier's mass is the harmonic mean over directions.", "The distance to the next band is the least at one k-point, among the states within 0.1 eV of the edge.", "Values are capped at 50 mₑ. A heavier mass is only rough, and the interpolation's noise can make it far too light.", "In reality an actinide's 5f bands are much changed by spin–orbit coupling and by correlation, which are left out, so the figures for any edge that is made of them are only a rough guide.", "Coordinates of k are in the reciprocal axes of the conventional cell.", "The remaining notes are on the crystal's structure and ground state.", "Without spin–orbit coupling, a narrow gap in r²SCAN+rVV10 of a compound of Sb, Te, Hg or Tl can be too wide as well as too narrow.", "With spin–orbit coupling a gap in r²SCAN+rVV10 is usually too narrow, so it needn't be nearer the real one than the gap without."], "caution": "Some of these results are doubtful; see the notes after them.", "structure": {"cell": {"a": 12.053, "b": 4.08, "c": 7.61, "beta": 120.61}, "sites": [["Tl", "4i", 0.1708, 0, 0.6734], ["U", "2a", 0, 0, 0], ["O", "4i", 0.1673, 0, 0.0607], ["S", "4i", 0.4417, 0, 0.7301]], "relaxed_in": "r²SCAN+rVV10", "starting_structure": "a calculated one from the Alexandria database"}, "values": {"electron_mass_mₑ": 6.4, "electron_masses_by_direction_mₑ": {"along b": 2.8, "along c": 11, "normal to the bc plane": "over 50"}, "electron_mass_within_layers_mₑ": 5.0, "electron_density_of_states_mass_mₑ": 15, "effective_density_of_conduction_states_at_300_K_per_cm3": 1.5e+21, "conduction_bottom_at": "zone-boundary point k = (0.5, 0.5, 0)", "distance_to_the_next_conduction_band_eV": 0.0, "hole_mass_mₑ": 0.62, "hole_masses_by_direction_mₑ": {"at 2° from a": 0.24, "along b": 2.6, "at 2° from the normal to the ab plane": 4.8}, "hole_mass_within_layers_mₑ": 0.43, "hole_density_of_states_mass_mₑ": 1.4, "effective_density_of_valence_states_at_300_K_per_cm3": 4e+19, "valence_top_at": "zone-boundary point k = (1, 0, 0)", "distance_to_the_next_valence_band_eV": 0.0}, "ground_state": {"method": "r²SCAN+rVV10", "program": "dft", "energy_above_hull_meV_per_atom": 61, "magnetic_order": "none"}, "notes_on_the_results": {"notes": ["Electrons, whose edge lies at the zone-boundary point k = (0.5, 0.5, 0): 2.77 mₑ along b, 10.7 along c and 76 normal to the bc plane, with a harmonic mean of 6.42. Within the layers the mass runs from 2.77 mₑ along b to 28.6 along a, with a harmonic mean of 5.05. Their density-of-states mass, with all bands and valleys, is 15.2 mₑ. At the edge's own wavevector, the next band lies 0.02 eV higher. Among the states within 0.1 eV of the edge, that vertical distance falls to zero."], "on_the_method": {"known_error": "We have no test on bands as narrow as its electrons', whose masses depend strongly on the functional, and whose real carriers often hop as small polarons."}}, "run_times": {"this_property": ["r²SCAN+rVV10 single point with band energies (7 atoms, 60 k-points, bands at 94 k-points): 13 s on 4 vCPUs (Intel Xeon).", "r²SCAN+rVV10 single point with band energies, 4 runs (7 atoms, 60 k-points): from 8 s (bands at 299 k-points) to 18 s (bands at 259 k-points) on 16 vCPUs (Intel Xeon), summing to 42 s.", "BoltzTraP2, band interpolation and Boltzmann transport (7 atoms, 6 bands, 612 irreducible k-points): 10 s on 4 vCPUs (Intel Xeon).", "Together these used 13 vCPU-minutes."]}}